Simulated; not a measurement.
{"formula": "Ti2FeNiPt2Al2", "space_group": "P-4m2", "property": "magnetic moments under pressure", "method": {"name": "r²SCAN, from cells of slightly less and more volume with the shape and atoms relaxed, at 0 K", "program": "dft", "known_error": "In our tests of r²SCAN on three strongly magnetic metals, the net moment's fall with pressure was within 12% of the measured one in two of them, but three times too small in YFe₂, and in 29 crystals whose d ln m/d ln V was 1 or more, another meta-GGA found no magnetic order in half, and typically differed by a factor of two in the rest."}, "notes": ["The values leave out spin–orbit coupling.", "The remaining notes are on the crystal's structure and ground state.", "r²SCAN can give a metal moments that are too large, or that the real one lacks, and can choose the wrong order."], "structure": {"cell": {"a": 4.282, "c": 6.075}, "sites": [["Ti", "2g", 0, 0.5, 0.2488], ["Fe", "1a", 0, 0, 0], ["Ni", "1c", 0.5, 0.5, 0.5], ["Pt", "1b", 0.5, 0.5, 0], ["Pt", "1d", 0, 0, 0.5], ["Al", "2g", 0, 0.5, 0.7489]], "relaxed_in": "r²SCAN", "starting_structure": "a calculated one from the Open Quantum Materials Database"}, "values": {"log_moment_slope_with_log_volume": 1.62, "hydrostatic_bulk_modulus_GPa": 186}, "ground_state": {"method": "r²SCAN", "program": "dft", "energy_above_hull_meV_per_atom": 0, "magnetic_order": "antiferromagnetic"}, "notes_on_the_results": {"notes": ["With 2% less and more volume (steps of 0.02 in ln V), and the shape and atoms relaxed, in the same magnetic order, the pressure changes by +3.90 and −3.56 GPa, which is a bulk modulus of 186 GPa. Each 1% of volume changes a by 0.33% and c by 0.33%.", "The integral of the spin density's size, which is 0.34 μB per atom, changes by −3.20% when squeezed and by +3.26% when stretched, so d ln m/d ln V is 1.62."]}, "run_times": {"this_property": ["r²SCAN relaxation in a fixed cell, 5 runs (16 atoms, 392 k-points, spin-polarised): from 33 s (1 step) to 54 s (3 steps) on 16 vCPUs (AMD EPYC), summing to 3.8 min."]}}